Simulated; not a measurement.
{"material": "amorphous Nb₀.₉Ti₀.₁O₂.₄₅ on GaAs", "family": "amorphous insulators on silicon, germanium and other cubic channels", "design": {"channel": "GaAs", "host": "Nb", "guest": "Ti", "share": 0.1, "nitrogen": 0}, "what": "one cell of amorphous Nb₀.₉Ti₀.₁O₂.₄₅", "formula": "Nb26Ti3O71", "method": "Quenched from the melt with the learned potential PET-MAD, which also gave the vibrations, and relaxed with its cell in r²SCAN (our DFT code). The gap with vibrations is from one snapshot, so its difference from the gap at rest is noisy. A gap is at Γ. It passes over one filled level for every 20 anions, and up to as many empty ones that are spread over fewer than ten atoms. Our DFT code is version 0.2.0, and VASP is version 6.6.1, in our patched build r10. PET-MAD gives forces in two ways, as the gradient of its energy and by a quicker direct prediction, which needn't agree with it. This cell was quenched with the gradient, and the glasses in the method's own check against measurements with the direct forces. The optical permittivity is from r²SCAN in VASP.", "check_against_measurements": {"summary": "This method failed its check, against internal photoemission from one group on 12 channels and photoemission from seven groups on silicon. Between channels, a change in the insulator's conduction edge over the channel's valence edge was 0.68 eV off (root mean square), where 0.5 was allowed and predicting no change gives 0.70. A change of insulator was 0.69 eV off for electrons, against 0.64, and 0.87 for holes, against 0.92. Without silica, both were about twice as far off as predicting no change. Against internal photoemission, the conduction edges of insulators other than silica lay 0.5 eV too low on silicon, on average, and 0.5 eV too high on germanium. Barriers for holes were 0.7 eV too high on average, and Al₂O₃'s and HfO₂'s on silicon 0.9 to 2.3 eV too high. Nine of the alloy channels weren't compared, SiGe among them. The channel's gap, which the barrier for electrons subtracts, is unchecked, as are the density, the permittivity and the bonds.", "properties": {}}, "caveats": ["By our own rule, a cell is partly crystallised if its cations' strongest Bragg peak is over half a perfect crystal's. Glassy ones have 0.15 to 0.4 of it, and some lie between.", "The hybrid's gaps of these glasses can miss those of real films by about 2 eV either way. Silica's is 9.9 eV against a measured 8.9 (Afanas'ev and Stesmans, 2000)."], "quench_ps": 14.1, "partly_crystallised": false, "density_g_cm3": 3.524, "optical_permittivity_zz": 4.001, "gap_ev": {"r2scan": 3.468, "hse06": 4.484, "dielectric_dependent_pbe0": 5.246, "dielectric_dependent_pbe0_with_vibrations": 5.037}, "cations": {"Nb": {"anions_around": 5.192, "median_bond_angstrom": 1.919}, "Ti": {"anions_around": 5.0, "median_bond_angstrom": 1.871}}, "largest_force_left_ev_angstrom": 0.049, "structure_from_learned_potential": {"lattice_angstrom": [[12.079, 0.0, 0.0], [0.0, 12.079, 0.0], [0.0, 0.0, 12.079]], "sites_fractional": [["Nb", 0.6357, 0.3878, 0.799], ["O", 0.1349, 0.9378, 0.1528], ["O", 0.8298, 0.8548, 0.6507], ["O", 0.7869, 0.3121, 0.0788], ["Nb", 0.2531, 0.6259, 0.0443], ["Nb", 0.9874, 0.1667, 0.2336], ["Ti", 0.6391, 0.8034, 0.899], ["Nb", 0.3205, 0.9165, 0.2581], ["O", 0.009, 0.652, 0.8316], ["O", 0.5437, 0.4035, 0.6439], ["O", 0.8973, 0.6415, 0.6448], ["Nb", 0.0568, 0.8089, 0.1539], ["O", 0.6911, 0.2809, 0.8782], ["O", 0.0754, 0.071, 0.9682], ["O", 0.9073, 0.0638, 0.1537], ["Ti", 0.5396, 0.6146, 0.3217], ["Nb", 0.1831, 0.5182, 0.585], ["O", 0.4039, 0.5502, 0.0412], ["Nb", 0.6585, 0.4528, 0.5283], ["O", 0.3313, 0.0241, 0.1549], ["O", 0.787, 0.7383, 0.8487], ["O", 0.5759, 0.4948, 0.4052], ["O", 0.2624, 0.9573, 0.9549], ["O", 0.7465, 0.4291, 0.6842], ["O", 0.6021, 0.7832, 0.7431], ["Nb", 0.1209, 0.0276, 0.4738], ["O", 0.2839, 0.1824, 0.9864], ["O", 0.5936, 0.5958, 0.1835], ["Nb", 0.4037, 0.193, 0.8963], ["Nb", 0.9045, 0.4105, 0.1082], ["Nb", 0.8952, 0.4929, 0.6246], ["O", 0.0434, 0.1206, 0.3698], ["O", 0.4762, 0.3261, 0.8186], ["O", 0.1989, 0.1308, 0.553], ["Nb", 0.6447, 0.2432, 0.0912], ["Nb", 0.5905, 0.7554, 0.5943], ["O", 0.5121, 0.8905, 0.915], ["Nb", 0.7017, 0.1841, 0.3852], ["O", 0.7613, 0.099, 0.5187], ["O", 0.3635, 0.9655, 0.5866], ["Nb", 0.2389, 0.6583, 0.3215], ["O", 0.0352, 0.4674, 0.5568], ["O", 0.9835, 0.324, 0.2127], ["O", 0.972, 0.9868, 0.5226], ["O", 0.9911, 0.4427, 0.9803], ["O", 0.1941, 0.0374, 0.7457], ["Nb", 0.6222, 0.8961, 0.3531], ["O", 0.221, 0.9813, 0.3641], ["O", 0.3021, 0.2478, 0.7564], ["O", 0.9087, 0.8475, 0.1296], ["O", 0.9503, 0.4376, 0.7611], ["O", 0.4106, 0.0672, 0.8029], ["Nb", 0.2856, 0.8067, 0.584], ["O", 0.1592, 0.8936, 0.5618], ["O", 0.7964, 0.9036, 0.3857], ["Nb", 0.4004, 0.327, 0.6622], ["Nb", 0.3608, 0.8674, 0.8867], ["O", 0.2127, 0.6666, 0.6164], ["O", 0.7053, 0.0946, 0.0885], ["O", 0.3127, 0.8266, 0.7444], ["O", 0.8363, 0.1957, 0.323], ["O", 0.3348, 0.7364, 0.9604], ["O", 0.9624, 0.1096, 0.7596], ["O", 0.5983, 0.7371, 0.3904], ["O", 0.1931, 0.5289, 0.9465], ["O", 0.192, 0.5555, 0.4252], ["Nb", 0.5542, 0.5444, 0.0416], ["O", 0.3101, 0.4238, 0.5785], ["Nb", 0.7829, 0.9572, 0.1084], ["Nb", 0.0568, 0.5122, 0.8541], ["O", 0.7388, 0.9024, 0.975], ["Nb", 0.317, 0.0853, 0.6626], ["O", 0.2208, 0.5712, 0.1847], ["Nb", 0.8995, 0.7641, 0.7596], ["O", 0.8089, 0.4696, 0.4903], ["O", 0.6214, 0.5067, 0.8905], ["O", 0.0914, 0.7352, 0.2853], ["Ti", 0.1984, 0.0683, 0.0633], ["O", 0.6819, 0.8898, 0.2063], ["O", 0.6158, 0.0525, 0.3641], ["O", 0.2815, 0.7751, 0.4231], ["O", 0.9939, 0.8754, 0.8168], ["O", 0.1163, 0.7192, 0.0438], ["O", 0.6437, 0.8914, 0.5255], ["O", 0.1618, 0.4813, 0.7375], ["O", 0.293, 0.7788, 0.1947], ["O", 0.5781, 0.393, 0.0727], ["O", 0.8574, 0.5326, 0.1644], ["Nb", 0.82, 0.9579, 0.5244], ["O", 0.126, 0.1581, 0.1623], ["O", 0.5161, 0.1879, 0.0004], ["Nb", 0.0556, 0.0232, 0.8228], ["O", 0.599, 0.6929, 0.9825], ["O", 0.4213, 0.1989, 0.5865], ["O", 0.4663, 0.9019, 0.3141], ["O", 0.6568, 0.3005, 0.477], ["O", 0.4414, 0.7458, 0.5724], ["O", 0.3939, 0.615, 0.318], ["O", 0.6265, 0.2401, 0.2424], ["O", 0.6464, 0.6114, 0.5821]]}, "structure_after_r2scan": {"lattice_angstrom": [[11.973, -0.133, 0.02], [-0.133, 12.04, 0.088], [0.02, 0.088, 12.082]], "sites_fractional": [["Nb", 0.6362, 0.3881, 0.8059], ["O", 0.1347, 0.9291, 0.1522], ["O", 0.8182, 0.8449, 0.6401], ["O", 0.7875, 0.3345, 0.0929], ["Nb", 0.254, 0.6326, 0.051], ["Nb", 0.9902, 0.1707, 0.2375], ["Ti", 0.6408, 0.8064, 0.8984], ["Nb", 0.3124, 0.9097, 0.251], ["O", 0.0164, 0.6625, 0.8251], ["O", 0.5449, 0.4046, 0.6487], ["O", 0.903, 0.637, 0.6426], ["Nb", 0.0486, 0.8014, 0.1566], ["O", 0.6911, 0.2894, 0.8994], ["O", 0.0687, 0.0653, 0.9677], ["O", 0.9067, 0.0634, 0.1631], ["Ti", 0.5385, 0.6134, 0.3215], ["Nb", 0.1838, 0.5108, 0.5918], ["O", 0.4025, 0.5576, 0.0543], ["Nb", 0.6587, 0.4544, 0.5309], ["O", 0.3314, 0.0174, 0.1478], ["O", 0.788, 0.7366, 0.8459], ["O", 0.5736, 0.4958, 0.4093], ["O", 0.2581, 0.9579, 0.9489], ["O", 0.7483, 0.4235, 0.6887], ["O", 0.6006, 0.7843, 0.744], ["Nb", 0.122, 0.0239, 0.4716], ["O", 0.2805, 0.1802, 0.9847], ["O", 0.6002, 0.5925, 0.1863], ["Nb", 0.4038, 0.1833, 0.8972], ["Nb", 0.9122, 0.4263, 0.1261], ["Nb", 0.8972, 0.4872, 0.6309], ["O", 0.0442, 0.1245, 0.3738], ["O", 0.4793, 0.316, 0.8188], ["O", 0.2078, 0.1262, 0.5467], ["Nb", 0.6511, 0.2468, 0.0843], ["Nb", 0.5934, 0.7559, 0.5954], ["O", 0.5139, 0.891, 0.9158], ["Nb", 0.6997, 0.1895, 0.3804], ["O", 0.7622, 0.098, 0.5123], ["O", 0.3706, 0.9613, 0.5785], ["Nb", 0.2339, 0.649, 0.3222], ["O", 0.0365, 0.4528, 0.5661], ["O", 0.9988, 0.3277, 0.2131], ["O", 0.9718, 0.9789, 0.5194], ["O", 0.9875, 0.4708, 0.9938], ["O", 0.1964, 0.0332, 0.7404], ["Nb", 0.6152, 0.8997, 0.348], ["O", 0.2148, 0.9758, 0.3579], ["O", 0.3031, 0.2392, 0.7557], ["O", 0.9013, 0.8465, 0.1298], ["O", 0.9487, 0.4452, 0.7742], ["O", 0.4115, 0.0574, 0.8016], ["Nb", 0.2866, 0.8022, 0.5789], ["O", 0.1609, 0.8902, 0.5615], ["O", 0.7923, 0.9078, 0.3767], ["Nb", 0.4021, 0.3225, 0.664], ["Nb", 0.3611, 0.8733, 0.8808], ["O", 0.2134, 0.6624, 0.6162], ["O", 0.7164, 0.1049, 0.0762], ["O", 0.3155, 0.8267, 0.7406], ["O", 0.8376, 0.2073, 0.323], ["O", 0.332, 0.7429, 0.9596], ["O", 0.9725, 0.1214, 0.7535], ["O", 0.5975, 0.7381, 0.3857], ["O", 0.1992, 0.538, 0.9474], ["O", 0.1872, 0.5496, 0.4299], ["Nb", 0.5531, 0.5454, 0.0457], ["O", 0.3107, 0.4188, 0.5814], ["Nb", 0.7849, 0.9607, 0.1052], ["Nb", 0.0581, 0.5239, 0.8611], ["O", 0.743, 0.9087, 0.9692], ["Nb", 0.3236, 0.0781, 0.6565], ["O", 0.2106, 0.5652, 0.1879], ["Nb", 0.8975, 0.7642, 0.7511], ["O", 0.8101, 0.4703, 0.4945], ["O", 0.6128, 0.5098, 0.887], ["O", 0.087, 0.7289, 0.2876], ["Ti", 0.1933, 0.0632, 0.0609], ["O", 0.674, 0.9001, 0.1988], ["O", 0.6107, 0.0544, 0.3635], ["O", 0.28, 0.7723, 0.4197], ["O", 0.9851, 0.8847, 0.8022], ["O", 0.1072, 0.714, 0.0476], ["O", 0.6387, 0.8932, 0.5194], ["O", 0.163, 0.4814, 0.744], ["O", 0.2905, 0.7692, 0.1874], ["O", 0.5709, 0.3939, 0.0696], ["O", 0.8762, 0.5436, 0.1961], ["Nb", 0.8163, 0.9563, 0.5166], ["O", 0.1271, 0.1522, 0.1627], ["O", 0.5151, 0.1827, 0.0005], ["Nb", 0.0573, 0.0276, 0.8177], ["O", 0.6032, 0.6942, 0.9847], ["O", 0.4287, 0.1965, 0.5874], ["O", 0.4593, 0.8992, 0.3078], ["O", 0.6557, 0.3021, 0.4749], ["O", 0.4438, 0.7405, 0.5727], ["O", 0.3908, 0.6104, 0.3165], ["O", 0.6283, 0.2378, 0.2371], ["O", 0.6505, 0.6125, 0.5831]]}, "run_times": ["r²SCAN and HSE06 on the channel's crystal in our DFT code (8 atoms): 46 s on 16 vCPUs (Intel Xeon).", "melt and quench of the insulator on the channel with PET-MAD, 10 runs (231 atoms): 1,111 to 4,476 s each on 16 vCPUs (AMD EPYC).", "r²SCAN relaxation of the stack in our DFT code, 10 runs (231 atoms): 419 to 980 s each on 16 vCPUs (AMD EPYC, Intel Xeon).", "melt, quench and vibrations of the glass with PET-MAD, on its energy's gradient, 6 runs (100 atoms): 3,524 to 3,792 s each on 4 vCPUs (AMD EPYC).", "r²SCAN relaxation of the glass in our DFT code, 6 runs (100 atoms): 214 to 524 s each on 16 vCPUs (AMD EPYC, Intel Xeon).", "levels of the glass in our DFT code, once with HSE06 and twice with dielectric-dependent PBE0, 6 runs (100 atoms): 259 to 1,019 s each on 16 vCPUs (AMD EPYC, Intel Xeon)."]}